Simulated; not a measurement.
{"material": "amorphous Ga₀.₉Be₀.₁O₁.₄₅ on GaN", "family": "amorphous insulators on GaN and silicon carbide", "design": {"channel": "GaN", "host": "Ga", "guest": "Be", "share": 0.1, "nitrogen": 0}, "what": "one periodic stack of amorphous Ga₀.₉Be₀.₁O₁.₄₅ and GaN(0001), with two interfaces", "formula": "Be5Ga168H18N120O86", "method": "Quenched from the melt with the learned potential PET-MAD, and partly relaxed in r²SCAN with the channel's inner planes held. The barriers use this stack's line-up, HSE06 edges for the channel, and dielectric-dependent PBE0 edges for the vibrating glass. The channel is two mirrored halves, whose backs are capped with hydrogen and face each other across a gap.", "check_against_measurements": {"summary": "Barriers for holes were compared with 18 photoemission values from three groups, mostly of simple oxides on GaN. A change of insulator within one group's values was 0.63 eV off, against 1.03 eV for predicting no change, but among the metal oxides alone it was hardly better than predicting no change. Barriers for electrons failed the same check (1.6 eV off, no better than no change), and oxynitrides, the interface's own dipole and the other properties are unchecked.", "properties": {"barrier for holes": {"bar": "missed, with an error in a change of 0.63 eV, where 0.5 was allowed and predicting no change gives 1.03", "least_change_taken_as_resolved": "0.65 eV"}}, "failed": {"barrier for electrons": "an error in a change of 1.63 eV, against a bar of 0.50 and 1.60 for predicting no change"}}, "known_limit": "Against 12 measured cases on GaN and SiC, ten of this method's conduction edges were within about 0.8 eV, as often high as low. MgO's was about 3 eV too low, and that of an oxide of Al and Ti 1.5 eV too high. So a change in the barrier for electrons between insulators was no better than predicting none.", "caveats": ["By our own rule, a cell is partly crystallised if its cations' strongest Bragg peak is over half a perfect crystal's. Glassy ones have 0.15 to 0.4 of it, and some lie between.", "The hybrid's gaps of these glasses can miss those of real films by about 2 eV either way. Silica's is 9.9 eV against a measured 8.9 (Afanas'ev and Stesmans, 2000), and MgO's barriers on GaN are 2.3 eV for holes and 0.1 for electrons, against a measured 1.2 and 2.8 (Supardan and colleagues, 2019)."], "against_photoemission": "This very pair wasn't compared. In the check's Ga₂O₃ on GaN, the insulator's conduction edge over the channel's valence edge is 0.38 eV below one group's measured value, and the barrier for holes is within 0.1 eV of one group's measured value. This design may miss by another amount.", "quench_ps": 13.8, "partly_crystallised": false, "strongest_bragg_peak_of_the_cations": 0.154, "barriers_ev": {"electrons": 1.105, "holes": 0.514}, "r2scan_gap_at_one_k_point_ev": 1.716, "largest_force_left_ev_angstrom": 0.048, "structure_from_learned_potential": {"lattice_angstrom": [[9.567, 5.524, 0.0], [-9.567, 5.524, 0.0], [0.0, 0.0, 47.905]], "sites_fractional": [["Ga", 0.9984, 0.496, 0.5845], ["Ga", 0.1679, 0.8337, 0.5855], ["Ga", 0.9958, 0.9937, 0.5849], ["Ga", 0.1654, 0.33, 0.5837], ["Ga", 0.3281, 0.66, 0.5842], ["Ga", 0.3315, 0.1649, 0.5846], ["Ga", 0.505, 0.4988, 0.586], ["Ga", 0.6636, 0.8312, 0.5861], ["Ga", 0.5018, 0.0012, 0.5845], ["Ga", 0.67, 0.3314, 0.5847], ["Ga", 0.8371, 0.6639, 0.5843], ["Ga", 0.8328, 0.1628, 0.5852], ["N", 0.1645, 0.6655, 0.5724], ["N", 0.3331, 0.9986, 0.5719], ["N", 0.1628, 0.1622, 0.5719], ["N", 0.336, 0.4958, 0.572], ["N", 0.4958, 0.83, 0.5726], ["N", 0.5012, 0.3311, 0.5729], ["N", 0.6701, 0.6667, 0.5726], ["N", 0.8309, 0.9941, 0.5721], ["N", 0.667, 0.1652, 0.571], ["N", 0.8342, 0.4977, 0.5711], ["N", 0.0016, 0.8318, 0.5719], ["N", 0.9997, 0.331, 0.5716], ["Ga", 0.1663, 0.6668, 0.5313], ["Ga", 0.3333, 0.9996, 0.5313], ["Ga", 0.1659, 0.1658, 0.5311], ["Ga", 0.3342, 0.4994, 0.5312], ["Ga", 0.4998, 0.8333, 0.5315], ["Ga", 0.5004, 0.3333, 0.5316], ["Ga", 0.6672, 0.667, 0.5316], ["Ga", 0.8328, 0.9991, 0.5314], ["Ga", 0.6669, 0.1667, 0.531], ["Ga", 0.8334, 0.4996, 0.5308], ["Ga", 0.0004, 0.8333, 0.5312], ["Ga", 0.9995, 0.3328, 0.5311], ["N", 0.0, 0.5, 0.5181], ["N", 0.1667, 0.8333, 0.5181], ["N", 0.0, 0.0, 0.5181], ["N", 0.1667, 0.3333, 0.5181], ["N", 0.3333, 0.6667, 0.5181], ["N", 0.3333, 0.1667, 0.5181], ["N", 0.5, 0.5, 0.5181], ["N", 0.6667, 0.8333, 0.5181], ["N", 0.5, 0.0, 0.5181], ["N", 0.6667, 0.3333, 0.5181], ["N", 0.8333, 0.6667, 0.5181], ["N", 0.8333, 0.1667, 0.5181], ["Ga", 0.0, 0.5, 0.4773], ["Ga", 0.1667, 0.8333, 0.4773], ["Ga", 0.0, 0.0, 0.4773], ["Ga", 0.1667, 0.3333, 0.4773], ["Ga", 0.3333, 0.6667, 0.4773], ["Ga", 0.3333, 0.1667, 0.4773], ["Ga", 0.5, 0.5, 0.4773], ["Ga", 0.6667, 0.8333, 0.4773], ["Ga", 0.5, 0.0, 0.4773], ["Ga", 0.6667, 0.3333, 0.4773], ["Ga", 0.8333, 0.6667, 0.4773], ["Ga", 0.8333, 0.1667, 0.4773], ["N", 0.1667, 0.6667, 0.4639], ["N", 0.3333, 1.0, 0.4639], ["N", 0.1667, 0.1667, 0.4639], ["N", 0.3333, 0.5, 0.4639], ["N", 0.5, 0.8333, 0.4639], ["N", 0.5, 0.3333, 0.4639], ["N", 0.6667, 0.6667, 0.4639], ["N", 0.8333, 1.0, 0.4639], ["N", 0.6667, 0.1667, 0.4639], ["N", 0.8333, 0.5, 0.4639], ["N", 0.0, 0.8333, 0.4639], ["N", 1.0, 0.3333, 0.4639], ["Ga", 0.1667, 0.6667, 0.4231], ["Ga", 0.3333, 1.0, 0.4231], ["Ga", 0.1667, 0.1667, 0.4231], ["Ga", 0.3333, 0.5, 0.4231], ["Ga", 0.5, 0.8333, 0.4231], ["Ga", 0.5, 0.3333, 0.4231], ["Ga", 0.6667, 0.6667, 0.4231], ["Ga", 0.8333, 1.0, 0.4231], ["Ga", 0.6667, 0.1667, 0.4231], ["Ga", 0.8333, 0.5, 0.4231], ["Ga", 0.0, 0.8333, 0.4231], ["Ga", 1.0, 0.3333, 0.4231], ["N", 0.0, 0.5, 0.4097], ["N", 0.1667, 0.8333, 0.4097], ["N", 0.0, 0.0, 0.4097], ["N", 0.1667, 0.3333, 0.4097], ["N", 0.3333, 0.6667, 0.4097], ["N", 0.3333, 0.1667, 0.4097], ["N", 0.5, 0.5, 0.4097], ["N", 0.6667, 0.8333, 0.4097], ["N", 0.5, 0.0, 0.4097], ["N", 0.6667, 0.3333, 0.4097], ["N", 0.8333, 0.6667, 0.4097], ["N", 0.8333, 0.1667, 0.4097], ["Ga", 0.0, 0.5, 0.3688], ["Ga", 0.1667, 0.8333, 0.3688], ["Ga", 0.0, 0.0, 0.3688], ["Ga", 0.1667, 0.3333, 0.3688], ["Ga", 0.3333, 0.6667, 0.3688], ["Ga", 0.3333, 0.1667, 0.3688], ["Ga", 0.5, 0.5, 0.3688], ["Ga", 0.6667, 0.8333, 0.3688], ["Ga", 0.5, 0.0, 0.3688], ["Ga", 0.6667, 0.3333, 0.3688], ["Ga", 0.8333, 0.6667, 0.3688], ["Ga", 0.8333, 0.1667, 0.3688], ["N", 0.1667, 0.6667, 0.3555], ["N", 0.3333, 1.0, 0.3555], ["N", 0.1667, 0.1667, 0.3555], ["N", 0.3333, 0.5, 0.3555], ["N", 0.5, 0.8333, 0.3555], ["N", 0.5, 0.3333, 0.3555], ["N", 0.6667, 0.6667, 0.3555], ["N", 0.8333, 1.0, 0.3555], ["N", 0.6667, 0.1667, 0.3555], ["N", 0.8333, 0.5, 0.3555], ["N", 0.0, 0.8333, 0.3555], ["N", 1.0, 0.3333, 0.3555], ["H", 0.3333, 1.0, 0.3342], ["H", 0.1667, 0.1667, 0.3342], ["H", 0.3333, 0.5, 0.3342], ["H", 0.5, 0.8333, 0.3342], ["H", 0.6667, 0.6667, 0.3342], ["H", 0.6667, 0.1667, 0.3342], ["H", 0.8333, 0.5, 0.3342], ["H", 0.0, 0.8333, 0.3342], ["H", 1.0, 0.3333, 0.3342], ["Ga", 0.998, 0.5054, 0.0006], ["Ga", 0.1652, 0.8367, 0.997], ["Ga", 1.0, 0.0037, 0.9985], ["Ga", 0.1643, 0.3358, 0.0006], ["Ga", 0.3316, 0.6696, 0.9986], ["Ga", 0.3315, 0.1712, 0.9995], ["Ga", 0.4962, 0.5039, 0.0028], ["Ga", 0.6659, 0.8421, 0.0026], ["Ga", 0.4979, 0.0018, 0.0001], ["Ga", 0.6643, 0.3368, 0.9998], ["Ga", 0.829, 0.673, 0.999], ["Ga", 0.8305, 0.1679, 0.0017], ["N", 0.164, 0.6697, 0.0129], ["N", 0.3321, 0.0049, 0.0124], ["N", 0.1666, 0.1704, 0.0135], ["N", 0.3286, 0.5024, 0.0137], ["N", 0.4973, 0.8366, 0.0144], ["N", 0.4986, 0.3358, 0.0135], ["N", 0.6652, 0.6726, 0.0138], ["N", 0.8355, 0.0051, 0.0142], ["N", 0.664, 0.1706, 0.0131], ["N", 0.8301, 0.5054, 0.0126], ["N", 0.998, 0.8347, 0.012], ["N", 0.9969, 0.3372, 0.0133], ["Ga", 0.1668, 0.6677, 0.0535], ["Ga", 0.3327, 0.0003, 0.0535], ["Ga", 0.1667, 0.1669, 0.054], ["Ga", 0.3321, 0.5007, 0.0543], ["Ga", 0.499, 0.8333, 0.0545], ["Ga", 0.4995, 0.3327, 0.0543], ["Ga", 0.6674, 0.6676, 0.0546], ["Ga", 0.8346, 0.0007, 0.0546], ["Ga", 0.6658, 0.1668, 0.0542], ["Ga", 0.833, 0.5009, 0.0538], ["Ga", 0.0005, 0.8336, 0.0532], ["Ga", 1.0, 0.3341, 0.0543], ["N", 0.0, 0.5, 0.0676], ["N", 0.1667, 0.8333, 0.0676], ["N", 0.0, 0.0, 0.0676], ["N", 0.1667, 0.3333, 0.0676], ["N", 0.3333, 0.6667, 0.0676], ["N", 0.3333, 0.1667, 0.0676], ["N", 0.5, 0.5, 0.0676], ["N", 0.6667, 0.8333, 0.0676], ["N", 0.5, 0.0, 0.0676], ["N", 0.6667, 0.3333, 0.0676], ["N", 0.8333, 0.6667, 0.0676], ["N", 0.8333, 0.1667, 0.0676], ["Ga", 0.0, 0.5, 0.1084], ["Ga", 0.1667, 0.8333, 0.1084], ["Ga", 0.0, 0.0, 0.1084], ["Ga", 0.1667, 0.3333, 0.1084], ["Ga", 0.3333, 0.6667, 0.1084], ["Ga", 0.3333, 0.1667, 0.1084], ["Ga", 0.5, 0.5, 0.1084], ["Ga", 0.6667, 0.8333, 0.1084], ["Ga", 0.5, 0.0, 0.1084], ["Ga", 0.6667, 0.3333, 0.1084], ["Ga", 0.8333, 0.6667, 0.1084], ["Ga", 0.8333, 0.1667, 0.1084], ["N", 0.1667, 0.6667, 0.1218], ["N", 0.3333, 1.0, 0.1218], ["N", 0.1667, 0.1667, 0.1218], ["N", 0.3333, 0.5, 0.1218], ["N", 0.5, 0.8333, 0.1218], ["N", 0.5, 0.3333, 0.1218], ["N", 0.6667, 0.6667, 0.1218], ["N", 0.8333, 1.0, 0.1218], ["N", 0.6667, 0.1667, 0.1218], ["N", 0.8333, 0.5, 0.1218], ["N", 0.0, 0.8333, 0.1218], ["N", 1.0, 0.3333, 0.1218], ["Ga", 0.1667, 0.6667, 0.1626], ["Ga", 0.3333, 1.0, 0.1626], ["Ga", 0.1667, 0.1667, 0.1626], ["Ga", 0.3333, 0.5, 0.1626], ["Ga", 0.5, 0.8333, 0.1626], ["Ga", 0.5, 0.3333, 0.1626], ["Ga", 0.6667, 0.6667, 0.1626], ["Ga", 0.8333, 1.0, 0.1626], ["Ga", 0.6667, 0.1667, 0.1626], ["Ga", 0.8333, 0.5, 0.1626], ["Ga", 0.0, 0.8333, 0.1626], ["Ga", 1.0, 0.3333, 0.1626], ["N", 0.0, 0.5, 0.176], ["N", 0.1667, 0.8333, 0.176], ["N", 0.0, 0.0, 0.176], ["N", 0.1667, 0.3333, 0.176], ["N", 0.3333, 0.6667, 0.176], ["N", 0.3333, 0.1667, 0.176], ["N", 0.5, 0.5, 0.176], ["N", 0.6667, 0.8333, 0.176], ["N", 0.5, 0.0, 0.176], ["N", 0.6667, 0.3333, 0.176], ["N", 0.8333, 0.6667, 0.176], ["N", 0.8333, 0.1667, 0.176], ["Ga", 0.0, 0.5, 0.2169], ["Ga", 0.1667, 0.8333, 0.2169], ["Ga", 0.0, 0.0, 0.2169], ["Ga", 0.1667, 0.3333, 0.2169], ["Ga", 0.3333, 0.6667, 0.2169], ["Ga", 0.3333, 0.1667, 0.2169], ["Ga", 0.5, 0.5, 0.2169], ["Ga", 0.6667, 0.8333, 0.2169], ["Ga", 0.5, 0.0, 0.2169], ["Ga", 0.6667, 0.3333, 0.2169], ["Ga", 0.8333, 0.6667, 0.2169], ["Ga", 0.8333, 0.1667, 0.2169], ["N", 0.1667, 0.6667, 0.2302], ["N", 0.3333, 1.0, 0.2302], ["N", 0.1667, 0.1667, 0.2302], ["N", 0.3333, 0.5, 0.2302], ["N", 0.5, 0.8333, 0.2302], ["N", 0.5, 0.3333, 0.2302], ["N", 0.6667, 0.6667, 0.2302], ["N", 0.8333, 1.0, 0.2302], ["N", 0.6667, 0.1667, 0.2302], ["N", 0.8333, 0.5, 0.2302], ["N", 0.0, 0.8333, 0.2302], ["N", 1.0, 0.3333, 0.2302], ["H", 0.3333, 1.0, 0.2515], ["H", 0.1667, 0.1667, 0.2515], ["H", 0.3333, 0.5, 0.2515], ["H", 0.5, 0.8333, 0.2515], ["H", 0.6667, 0.6667, 0.2515], ["H", 0.6667, 0.1667, 0.2515], ["H", 0.8333, 0.5, 0.2515], ["H", 0.0, 0.8333, 0.2515], ["H", 1.0, 0.3333, 0.2515], ["O", 0.3736, 0.8522, 0.9092], ["Ga", 0.6733, 0.4013, 0.8878], ["O", 0.3842, 0.2745, 0.7176], ["O", 0.1595, 0.5379, 0.8258], ["O", 0.973, 0.3142, 0.9108], ["O", 0.1742, 0.8564, 0.6249], ["O", 0.8677, 0.0428, 0.7645], ["Ga", 0.767, 0.0696, 0.6961], ["O", 0.1527, 0.593, 0.8848], ["O", 0.4363, 0.0699, 0.7498], ["Ga", 0.634, 0.6842, 0.9488], ["Ga", 0.6259, 0.1738, 0.7398], ["Be", 0.7004, 0.9896, 0.7627], ["O", 0.8808, 0.5412, 0.7796], ["O", 0.1401, 0.301, 0.7327], ["O", 0.8061, 0.1357, 0.6219], ["Be", 0.7159, 0.7751, 0.7922], ["Ga", 0.1387, 0.4673, 0.6398], ["O", 0.8217, 0.1659, 0.9622], ["O", 0.6509, 0.0384, 0.8482], ["Ga", 0.6604, 0.5284, 0.6532], ["Ga", 0.68, 0.1726, 0.6374], ["Ga", 0.5393, 0.51, 0.8358], ["Ga", 0.0638, 0.3336, 0.7036], ["O", 0.5254, 0.519, 0.6248], ["O", 0.1652, 0.8523, 0.858], ["O", 0.5089, 0.9909, 0.9613], ["Ga", 0.3778, 0.2285, 0.681], ["O", 0.6516, 0.2887, 0.8157], ["Ga", 0.1571, 0.1667, 0.9454], ["O", 0.186, 0.1639, 0.6743], ["O", 0.5874, 0.4106, 0.761], ["O", 0.3337, 0.037, 0.8064], ["O", 0.3025, 0.6125, 0.6223], ["O", 0.623, 0.8086, 0.6238], ["O", 0.3456, 0.6982, 0.7285], ["Ga", 0.1783, 0.3746, 0.7669], ["Ga", 0.5643, 0.4276, 0.7203], ["Ga", 0.3048, 0.6666, 0.6926], ["O", 0.6669, 0.0011, 0.908], ["Be", 0.8461, 0.9036, 0.7515], ["Ga", 0.4679, 0.6423, 0.6391], ["Ga", 0.1659, 0.9108, 0.8233], ["O", 0.8863, 0.0979, 0.8715], ["O", 0.356, 0.7794, 0.7842], ["Ga", 0.7096, 0.3866, 0.7844], ["Ga", 0.0543, 0.2223, 0.8881], ["Be", 0.8612, 0.4949, 0.6341], ["O", 0.6812, 0.8562, 0.9635], ["Ga", 0.1753, 0.6447, 0.7947], ["Ga", 0.5742, 0.5999, 0.8875], ["O", 0.3034, 0.1523, 0.623], ["Ga", 0.9465, 0.0793, 0.7998], ["O", 0.4239, 0.5231, 0.8624], ["O", 0.135, 0.3191, 0.9619], ["O", 0.7365, 0.1965, 0.6741], ["O", 0.7369, 0.7175, 0.6615], ["O", 0.0249, 0.8652, 0.6784], ["Ga", 0.9735, 0.461, 0.89], ["Ga", 0.1142, 0.8067, 0.7067], ["Be", 0.708, 0.8373, 0.6509], ["O", 0.6371, 0.2281, 0.891], ["O", 0.1702, 0.1936, 0.9087], ["O", 0.092, 0.0312, 0.8161], ["O", 0.1414, 0.3517, 0.86], ["O", 0.9966, 0.4865, 0.6238], ["Ga", 0.4213, 0.9719, 0.7839], ["O", 0.796, 0.6566, 0.959], ["Ga", 0.526, 0.8272, 0.8929], ["O", 0.6546, 0.7894, 0.8714], ["O", 0.6774, 0.0453, 0.7295], ["O", 0.8521, 0.8006, 0.7727], ["Ga", 0.7099, 0.7611, 0.6993], ["O", 0.4168, 0.3535, 0.8161], ["Ga", 0.3347, 0.831, 0.9468], ["O", 0.5652, 0.4454, 0.9122], ["O", 0.8848, 0.3497, 0.8597], ["Ga", 0.3352, 0.0088, 0.6402], ["Ga", 0.1451, 0.1559, 0.6377], ["Ga", 0.4434, 0.7087, 0.7587], ["O", 0.3419, 0.6829, 0.9614], ["O", 0.8751, 0.6518, 0.6222], ["O", 0.6469, 0.315, 0.7142], ["O", 0.5038, 0.5148, 0.9642], ["O", 0.0176, 0.0158, 0.9613], ["O", 0.6142, 0.0408, 0.7841], ["Ga", 0.2529, 0.1928, 0.8062], ["Ga", 0.2569, 0.789, 0.878], ["O", 0.9986, 0.9807, 0.6247], ["Ga", 0.9456, 0.4739, 0.7489], ["O", 0.1457, 0.3127, 0.623], ["O", 0.958, 0.1475, 0.6912], ["O", 0.3378, 0.2136, 0.9602], ["O", 0.7953, 0.9085, 0.8153], ["Ga", 0.4741, 0.4498, 0.7816], ["O", 0.7786, 0.3015, 0.76], ["O", 0.6664, 0.5291, 0.8634], ["O", 0.1043, 0.7692, 0.7957], ["O", 0.6276, 0.6118, 0.721], ["O", 0.0104, 0.6812, 0.7352], ["O", 0.2077, 0.755, 0.6832], ["O", 0.8513, 0.5081, 0.9077], ["O", 0.1211, 0.2673, 0.7997], ["O", 0.2978, 0.2381, 0.7696], ["O", 0.6124, 0.6132, 0.8037], ["Ga", 0.0356, 0.0257, 0.7001], ["O", 0.7096, 0.3492, 0.6228], ["O", 0.8804, 0.2012, 0.8134], ["O", 0.4517, 0.6684, 0.6747], ["O", 0.865, 0.8969, 0.7191], ["O", 0.5014, 0.0381, 0.6227], ["O", 0.3657, 0.5211, 0.7703], ["O", 0.8162, 0.5039, 0.6651], ["O", 0.1892, 0.8457, 0.9597], ["Ga", 0.0174, 0.3479, 0.833], ["Ga", 0.9988, 0.8184, 0.6418], ["Ga", 0.8243, 0.5117, 0.9456], ["O", 0.1656, 0.4701, 0.6769], ["Ga", 0.3085, 0.1311, 0.7426], ["Ga", 0.7917, 0.3701, 0.6904], ["Ga", 0.9593, 0.7243, 0.7699], ["O", 0.7009, 0.9055, 0.6779], ["O", 0.3916, 0.7519, 0.8625], ["Ga", 0.7557, 0.9418, 0.8501], ["Ga", 0.9816, 0.3245, 0.9486], ["O", 0.5448, 0.6886, 0.917], ["O", 0.6579, 0.3581, 0.9603], ["Ga", 0.7462, 0.1583, 0.8792], ["Ga", 0.2702, 0.5533, 0.8592], ["O", 0.4032, 0.0833, 0.6731], ["O", 0.6321, 0.8188, 0.7656], ["O", 0.1555, 0.9876, 0.7237], ["O", 0.9618, 0.476, 0.9612], ["Ga", 0.6714, 0.0086, 0.9458], ["O", 0.5266, 0.4068, 0.6762], ["Ga", 0.6935, 0.15, 0.8164], ["O", 0.9436, 0.4051, 0.7123], ["O", 0.1015, 0.4984, 0.7685], ["Ga", 0.4997, 0.3621, 0.9462]]}, "structure_after_r2scan": {"lattice_angstrom": [[9.567, 5.524, 0.0], [-9.567, 5.524, 0.0], [0.0, 0.0, 47.905]], "sites_fractional": [["Ga", 0.9992, 0.4951, 0.5851], ["Ga", 0.1679, 0.8328, 0.5862], ["Ga", 0.9963, 0.993, 0.5855], ["Ga", 0.1659, 0.3291, 0.5844], ["Ga", 0.329, 0.6594, 0.5848], ["Ga", 0.332, 0.1637, 0.5852], ["Ga", 0.5057, 0.4984, 0.5864], ["Ga", 0.6646, 0.8308, 0.5867], ["Ga", 0.5019, 0.0004, 0.5851], ["Ga", 0.6706, 0.3305, 0.5852], ["Ga", 0.8371, 0.6627, 0.5847], ["Ga", 0.8326, 0.1616, 0.5857], ["N", 0.1653, 0.6649, 0.5727], ["N", 0.3332, 0.9976, 0.5722], ["N", 0.1635, 0.1614, 0.5722], ["N", 0.3364, 0.4951, 0.5722], ["N", 0.4966, 0.8294, 0.573], ["N", 0.5017, 0.3305, 0.5732], ["N", 0.6706, 0.6662, 0.5727], ["N", 0.8317, 0.9935, 0.5724], ["N", 0.6671, 0.1642, 0.5712], ["N", 0.8349, 0.4968, 0.5713], ["N", 0.0019, 0.831, 0.5722], ["N", 0.0001, 0.33, 0.5719], ["Ga", 0.1663, 0.6668, 0.5316], ["Ga", 0.3334, 0.9996, 0.5315], ["Ga", 0.1659, 0.1658, 0.5314], ["Ga", 0.3341, 0.4992, 0.5315], ["Ga", 0.4999, 0.8332, 0.5318], ["Ga", 0.5005, 0.3333, 0.5319], ["Ga", 0.6674, 0.667, 0.5319], ["Ga", 0.833, 0.999, 0.5317], ["Ga", 0.6668, 0.1666, 0.5312], ["Ga", 0.8335, 0.4996, 0.5311], ["Ga", 0.0004, 0.8333, 0.5315], ["Ga", 0.9996, 0.3327, 0.5314], ["N", 0.0, 0.5, 0.5181], ["N", 0.1667, 0.8333, 0.5181], ["N", 0.0, 0.0, 0.5181], ["N", 0.1667, 0.3333, 0.5181], ["N", 0.3333, 0.6667, 0.5181], ["N", 0.3333, 0.1667, 0.5181], ["N", 0.5, 0.5, 0.5181], ["N", 0.6667, 0.8333, 0.5181], ["N", 0.5, 0.0, 0.5181], ["N", 0.6667, 0.3333, 0.5181], ["N", 0.8333, 0.6667, 0.5181], ["N", 0.8333, 0.1667, 0.5181], ["Ga", 0.0, 0.5, 0.4773], ["Ga", 0.1667, 0.8333, 0.4773], ["Ga", 0.0, 0.0, 0.4773], ["Ga", 0.1667, 0.3333, 0.4773], ["Ga", 0.3333, 0.6667, 0.4773], ["Ga", 0.3333, 0.1667, 0.4773], ["Ga", 0.5, 0.5, 0.4773], ["Ga", 0.6667, 0.8333, 0.4773], ["Ga", 0.5, 0.0, 0.4773], ["Ga", 0.6667, 0.3333, 0.4773], ["Ga", 0.8333, 0.6667, 0.4773], ["Ga", 0.8333, 0.1667, 0.4773], ["N", 0.1667, 0.6667, 0.4639], ["N", 0.3333, 1.0, 0.4639], ["N", 0.1667, 0.1667, 0.4639], ["N", 0.3333, 0.5, 0.4639], ["N", 0.5, 0.8333, 0.4639], ["N", 0.5, 0.3333, 0.4639], ["N", 0.6667, 0.6667, 0.4639], ["N", 0.8333, 1.0, 0.4639], ["N", 0.6667, 0.1667, 0.4639], ["N", 0.8333, 0.5, 0.4639], ["N", 0.0, 0.8333, 0.4639], ["N", 1.0, 0.3333, 0.4639], ["Ga", 0.1667, 0.6667, 0.4231], ["Ga", 0.3333, 1.0, 0.4231], ["Ga", 0.1667, 0.1667, 0.4231], ["Ga", 0.3333, 0.5, 0.4231], ["Ga", 0.5, 0.8333, 0.4231], ["Ga", 0.5, 0.3333, 0.4231], ["Ga", 0.6667, 0.6667, 0.4231], ["Ga", 0.8333, 1.0, 0.4231], ["Ga", 0.6667, 0.1667, 0.4231], ["Ga", 0.8333, 0.5, 0.4231], ["Ga", 0.0, 0.8333, 0.4231], ["Ga", 1.0, 0.3333, 0.4231], ["N", 0.0, 0.5, 0.4097], ["N", 0.1667, 0.8333, 0.4097], ["N", 0.0, 0.0, 0.4097], ["N", 0.1667, 0.3333, 0.4097], ["N", 0.3333, 0.6667, 0.4097], ["N", 0.3333, 0.1667, 0.4097], ["N", 0.5, 0.5, 0.4097], ["N", 0.6667, 0.8333, 0.4097], ["N", 0.5, 0.0, 0.4097], ["N", 0.6667, 0.3333, 0.4097], ["N", 0.8333, 0.6667, 0.4097], ["N", 0.8333, 0.1667, 0.4097], ["Ga", 0.0, 0.5, 0.3688], ["Ga", 0.1667, 0.8333, 0.3688], ["Ga", 0.0, 0.0, 0.3688], ["Ga", 0.1667, 0.3333, 0.3688], ["Ga", 0.3333, 0.6667, 0.3688], ["Ga", 0.3333, 0.1667, 0.3688], ["Ga", 0.5, 0.5, 0.3688], ["Ga", 0.6667, 0.8333, 0.3688], ["Ga", 0.5, 0.0, 0.3688], ["Ga", 0.6667, 0.3333, 0.3688], ["Ga", 0.8333, 0.6667, 0.3688], ["Ga", 0.8333, 0.1667, 0.3688], ["N", 0.1667, 0.6667, 0.3555], ["N", 0.3333, 1.0, 0.3555], ["N", 0.1667, 0.1667, 0.3555], ["N", 0.3333, 0.5, 0.3555], ["N", 0.5, 0.8333, 0.3555], ["N", 0.5, 0.3333, 0.3555], ["N", 0.6667, 0.6667, 0.3555], ["N", 0.8333, 1.0, 0.3555], ["N", 0.6667, 0.1667, 0.3555], ["N", 0.8333, 0.5, 0.3555], ["N", 0.0, 0.8333, 0.3555], ["N", 1.0, 0.3333, 0.3555], ["H", 0.3333, 1.0, 0.3342], ["H", 0.1667, 0.1667, 0.3342], ["H", 0.3333, 0.5, 0.3342], ["H", 0.5, 0.8333, 0.3342], ["H", 0.6667, 0.6667, 0.3342], ["H", 0.6667, 0.1667, 0.3342], ["H", 0.8333, 0.5, 0.3342], ["H", 0.0, 0.8333, 0.3342], ["H", 1.0, 0.3333, 0.3342], ["Ga", 0.9989, 0.5043, 0.0007], ["Ga", 0.1667, 0.8359, 0.9973], ["Ga", 0.0012, 0.0029, 0.9988], ["Ga", 0.1648, 0.3348, 0.0007], ["Ga", 0.3324, 0.6687, 0.9989], ["Ga", 0.3328, 0.171, 0.9997], ["Ga", 0.4971, 0.5032, 0.0026], ["Ga", 0.6665, 0.8406, 0.0025], ["Ga", 0.4989, 0.001, 0.0001], ["Ga", 0.6654, 0.3363, 1.0], ["Ga", 0.8305, 0.672, 0.999], ["Ga", 0.8313, 0.1672, 0.0016], ["N", 0.1647, 0.6686, 0.0132], ["N", 0.3336, 0.0048, 0.0125], ["N", 0.1678, 0.1699, 0.0137], ["N", 0.3296, 0.5013, 0.0137], ["N", 0.4986, 0.8359, 0.0145], ["N", 0.4998, 0.3357, 0.0137], ["N", 0.6664, 0.6718, 0.0138], ["N", 0.8362, 0.0044, 0.0142], ["N", 0.665, 0.1701, 0.0132], ["N", 0.8312, 0.5047, 0.0128], ["N", 0.9992, 0.834, 0.0122], ["N", 0.9977, 0.3362, 0.0135], ["Ga", 0.1668, 0.6676, 0.0536], ["Ga", 0.333, 0.0004, 0.0535], ["Ga", 0.1669, 0.1668, 0.054], ["Ga", 0.3322, 0.5006, 0.0543], ["Ga", 0.4992, 0.8333, 0.0545], ["Ga", 0.4996, 0.3327, 0.0543], ["Ga", 0.6675, 0.6677, 0.0545], ["Ga", 0.8346, 0.0007, 0.0545], ["Ga", 0.6659, 0.1668, 0.0541], ["Ga", 0.8332, 0.501, 0.0539], ["Ga", 0.0005, 0.8334, 0.0532], ["Ga", 0.0, 0.334, 0.0543], ["N", 0.0, 0.5, 0.0676], ["N", 0.1667, 0.8333, 0.0676], ["N", 0.0, 0.0, 0.0676], ["N", 0.1667, 0.3333, 0.0676], ["N", 0.3333, 0.6667, 0.0676], ["N", 0.3333, 0.1667, 0.0676], ["N", 0.5, 0.5, 0.0676], ["N", 0.6667, 0.8333, 0.0676], ["N", 0.5, 0.0, 0.0676], ["N", 0.6667, 0.3333, 0.0676], ["N", 0.8333, 0.6667, 0.0676], ["N", 0.8333, 0.1667, 0.0676], ["Ga", 0.0, 0.5, 0.1084], ["Ga", 0.1667, 0.8333, 0.1084], ["Ga", 0.0, 0.0, 0.1084], ["Ga", 0.1667, 0.3333, 0.1084], ["Ga", 0.3333, 0.6667, 0.1084], ["Ga", 0.3333, 0.1667, 0.1084], ["Ga", 0.5, 0.5, 0.1084], ["Ga", 0.6667, 0.8333, 0.1084], ["Ga", 0.5, 0.0, 0.1084], ["Ga", 0.6667, 0.3333, 0.1084], ["Ga", 0.8333, 0.6667, 0.1084], ["Ga", 0.8333, 0.1667, 0.1084], ["N", 0.1667, 0.6667, 0.1218], ["N", 0.3333, 1.0, 0.1218], ["N", 0.1667, 0.1667, 0.1218], ["N", 0.3333, 0.5, 0.1218], ["N", 0.5, 0.8333, 0.1218], ["N", 0.5, 0.3333, 0.1218], ["N", 0.6667, 0.6667, 0.1218], ["N", 0.8333, 1.0, 0.1218], ["N", 0.6667, 0.1667, 0.1218], ["N", 0.8333, 0.5, 0.1218], ["N", 0.0, 0.8333, 0.1218], ["N", 1.0, 0.3333, 0.1218], ["Ga", 0.1667, 0.6667, 0.1626], ["Ga", 0.3333, 1.0, 0.1626], ["Ga", 0.1667, 0.1667, 0.1626], ["Ga", 0.3333, 0.5, 0.1626], ["Ga", 0.5, 0.8333, 0.1626], ["Ga", 0.5, 0.3333, 0.1626], ["Ga", 0.6667, 0.6667, 0.1626], ["Ga", 0.8333, 1.0, 0.1626], ["Ga", 0.6667, 0.1667, 0.1626], ["Ga", 0.8333, 0.5, 0.1626], ["Ga", 0.0, 0.8333, 0.1626], ["Ga", 1.0, 0.3333, 0.1626], ["N", 0.0, 0.5, 0.176], ["N", 0.1667, 0.8333, 0.176], ["N", 0.0, 0.0, 0.176], ["N", 0.1667, 0.3333, 0.176], ["N", 0.3333, 0.6667, 0.176], ["N", 0.3333, 0.1667, 0.176], ["N", 0.5, 0.5, 0.176], ["N", 0.6667, 0.8333, 0.176], ["N", 0.5, 0.0, 0.176], ["N", 0.6667, 0.3333, 0.176], ["N", 0.8333, 0.6667, 0.176], ["N", 0.8333, 0.1667, 0.176], ["Ga", 0.0, 0.5, 0.2169], ["Ga", 0.1667, 0.8333, 0.2169], ["Ga", 0.0, 0.0, 0.2169], ["Ga", 0.1667, 0.3333, 0.2169], ["Ga", 0.3333, 0.6667, 0.2169], ["Ga", 0.3333, 0.1667, 0.2169], ["Ga", 0.5, 0.5, 0.2169], ["Ga", 0.6667, 0.8333, 0.2169], ["Ga", 0.5, 0.0, 0.2169], ["Ga", 0.6667, 0.3333, 0.2169], ["Ga", 0.8333, 0.6667, 0.2169], ["Ga", 0.8333, 0.1667, 0.2169], ["N", 0.1667, 0.6667, 0.2302], ["N", 0.3333, 1.0, 0.2302], ["N", 0.1667, 0.1667, 0.2302], ["N", 0.3333, 0.5, 0.2302], ["N", 0.5, 0.8333, 0.2302], ["N", 0.5, 0.3333, 0.2302], ["N", 0.6667, 0.6667, 0.2302], ["N", 0.8333, 1.0, 0.2302], ["N", 0.6667, 0.1667, 0.2302], ["N", 0.8333, 0.5, 0.2302], ["N", 0.0, 0.8333, 0.2302], ["N", 1.0, 0.3333, 0.2302], ["H", 0.3333, 1.0, 0.2515], ["H", 0.1667, 0.1667, 0.2515], ["H", 0.3333, 0.5, 0.2515], ["H", 0.5, 0.8333, 0.2515], ["H", 0.6667, 0.6667, 0.2515], ["H", 0.6667, 0.1667, 0.2515], ["H", 0.8333, 0.5, 0.2515], ["H", 0.0, 0.8333, 0.2515], ["H", 1.0, 0.3333, 0.2515], ["O", 0.3775, 0.8497, 0.9095], ["Ga", 0.6808, 0.402, 0.8877], ["O", 0.3924, 0.2783, 0.7179], ["O", 0.1672, 0.5402, 0.8262], ["O", 0.9775, 0.3129, 0.9107], ["O", 0.1727, 0.8533, 0.6255], ["O", 0.875, 0.0447, 0.7652], ["Ga", 0.7724, 0.0695, 0.6968], ["O", 0.1594, 0.593, 0.8852], ["O", 0.4438, 0.0739, 0.7507], ["Ga", 0.6374, 0.682, 0.9484], ["Ga", 0.6334, 0.1745, 0.7406], ["Be", 0.707, 0.9897, 0.7634], ["O", 0.8866, 0.5441, 0.7792], ["O", 0.1469, 0.3041, 0.7334], ["O", 0.805, 0.1331, 0.6223], ["Be", 0.724, 0.7769, 0.7926], ["Ga", 0.1424, 0.4671, 0.6404], ["O", 0.8221, 0.1635, 0.9623], ["O", 0.6576, 0.0387, 0.8486], ["Ga", 0.6684, 0.5311, 0.6534], ["Ga", 0.6795, 0.17, 0.6383], ["Ga", 0.5473, 0.5111, 0.8359], ["Ga", 0.0706, 0.3356, 0.7043], ["O", 0.5295, 0.5191, 0.6251], ["O", 0.1714, 0.855, 0.8589], ["O", 0.5107, 0.9868, 0.9616], ["Ga", 0.3852, 0.2325, 0.6812], ["O", 0.6627, 0.2926, 0.8165], ["Ga", 0.1582, 0.1639, 0.9455], ["O", 0.1927, 0.1681, 0.6748], ["O", 0.5934, 0.4107, 0.7614], ["O", 0.3401, 0.0398, 0.8074], ["O", 0.305, 0.6122, 0.6228], ["O", 0.6261, 0.8074, 0.6245], ["O", 0.3546, 0.7, 0.7291], ["Ga", 0.1856, 0.377, 0.7677], ["Ga", 0.5734, 0.4295, 0.7208], ["Ga", 0.3141, 0.6706, 0.6932], ["O", 0.6708, 0.0006, 0.9081], ["Be", 0.8594, 0.9091, 0.7519], ["Ga", 0.4704, 0.6407, 0.6395], ["Ga", 0.1713, 0.9128, 0.8241], ["O", 0.8924, 0.0958, 0.8723], ["O", 0.3616, 0.7823, 0.7848], ["Ga", 0.7169, 0.3885, 0.7847], ["Ga", 0.0606, 0.2223, 0.8881], ["Be", 0.8633, 0.4915, 0.6345], ["O", 0.6824, 0.8531, 0.9635], ["Ga", 0.1814, 0.6467, 0.7953], ["Ga", 0.5831, 0.603, 0.8874], ["O", 0.303, 0.1481, 0.6234], ["Ga", 0.9545, 0.0799, 0.8004], ["O", 0.4318, 0.5246, 0.8626], ["O", 0.1333, 0.3143, 0.9623], ["O", 0.7395, 0.195, 0.6747], ["O", 0.7475, 0.7207, 0.6618], ["O", 0.0344, 0.8692, 0.6787], ["Ga", 0.9801, 0.4606, 0.8897], ["Ga", 0.126, 0.8133, 0.7071], ["Be", 0.7114, 0.8369, 0.6517], ["O", 0.6473, 0.2302, 0.8919], ["O", 0.175, 0.1927, 0.9091], ["O", 0.0995, 0.0345, 0.8171], ["O", 0.1494, 0.3525, 0.8604], ["O", 0.999, 0.4846, 0.6243], ["Ga", 0.4278, 0.975, 0.7846], ["O", 0.7978, 0.6532, 0.9592], ["Ga", 0.5319, 0.8277, 0.8927], ["O", 0.6621, 0.7907, 0.8718], ["O", 0.6841, 0.0456, 0.7302], ["O", 0.8627, 0.805, 0.773], ["Ga", 0.7214, 0.7636, 0.7], ["O", 0.4256, 0.3546, 0.8164], ["Ga", 0.3364, 0.8273, 0.9468], ["O", 0.575, 0.4474, 0.9127], ["O", 0.893, 0.3489, 0.8596], ["Ga", 0.3343, 0.0038, 0.6412], ["Ga", 0.147, 0.1543, 0.6384], ["Ga", 0.4498, 0.7112, 0.7598], ["O", 0.3419, 0.6788, 0.9618], ["O", 0.8741, 0.6483, 0.6225], ["O", 0.6549, 0.3162, 0.715], ["O", 0.5068, 0.5132, 0.9642], ["O", 0.0202, 0.0129, 0.9617], ["O", 0.6205, 0.0421, 0.7847], ["Ga", 0.2616, 0.1941, 0.8067], ["Ga", 0.2618, 0.7879, 0.8781], ["O", 0.9993, 0.9796, 0.6253], ["Ga", 0.9524, 0.4743, 0.7494], ["O", 0.1477, 0.3116, 0.6236], ["O", 0.9639, 0.1495, 0.6918], ["O", 0.3392, 0.2134, 0.9606], ["O", 0.804, 0.908, 0.8158], ["Ga", 0.482, 0.4526, 0.7819], ["O", 0.7863, 0.302, 0.7608], ["O", 0.6741, 0.5299, 0.8636], ["O", 0.1094, 0.7699, 0.7969], ["O", 0.6386, 0.6138, 0.7214], ["O", 0.0245, 0.6877, 0.7356], ["O", 0.2225, 0.7645, 0.6837], ["O", 0.8579, 0.5074, 0.9077], ["O", 0.1294, 0.2714, 0.8007], ["O", 0.3026, 0.2399, 0.77], ["O", 0.6209, 0.6151, 0.804], ["Ga", 0.0442, 0.0293, 0.7005], ["O", 0.7117, 0.3472, 0.6232], ["O", 0.8873, 0.1992, 0.8143], ["O", 0.458, 0.6671, 0.6752], ["O", 0.8752, 0.9008, 0.7196], ["O", 0.5009, 0.0358, 0.6233], ["O", 0.3722, 0.5241, 0.7716], ["O", 0.823, 0.5035, 0.6655], ["O", 0.1912, 0.8417, 0.9602], ["Ga", 0.0283, 0.3484, 0.8326], ["Ga", 0.9956, 0.8151, 0.6426], ["Ga", 0.8249, 0.5079, 0.9454], ["O", 0.1718, 0.4728, 0.6774], ["Ga", 0.3174, 0.1354, 0.7429], ["Ga", 0.798, 0.3698, 0.6908], ["Ga", 0.969, 0.7279, 0.7699], ["O", 0.7066, 0.9049, 0.6788], ["O", 0.398, 0.7531, 0.8626], ["Ga", 0.7632, 0.9427, 0.8502], ["Ga", 0.9818, 0.3217, 0.9484], ["O", 0.5472, 0.6868, 0.917], ["O", 0.6587, 0.3561, 0.9607], ["Ga", 0.7544, 0.1597, 0.879], ["Ga", 0.2779, 0.5543, 0.8593], ["O", 0.4064, 0.0845, 0.6735], ["O", 0.6384, 0.8198, 0.7668], ["O", 0.1644, 0.992, 0.7241], ["O", 0.9607, 0.4717, 0.9617], ["Ga", 0.673, 0.0057, 0.9456], ["O", 0.5355, 0.4093, 0.6763], ["Ga", 0.7016, 0.1518, 0.8167], ["O", 0.9498, 0.4062, 0.7128], ["O", 0.1071, 0.4993, 0.7694], ["Ga", 0.5014, 0.3605, 0.946]]}, "definitions": "The barrier for holes is the channel's valence edge less the insulator's, and that for electrons is the insulator's conduction edge less the channel's. By our own rule, the glass's valence edge passes over one filled level for every 20 anions, which in oxides usually puts it 0.2 to 0.7 eV under the highest, and with nitrogen can put it further. Its conduction edge passes over up to as many empty levels that are spread over fewer than ten atoms.", "run_times": ["r²SCAN and HSE06 on the channel's crystal (4 atoms): 11 s on 16 vCPUs (Intel Xeon).", "melt, quench and vibrations of the glass with PET-MAD, 6 runs (125 atoms): 1,600 to 3,230 s each on 4 vCPUs (AMD EPYC, Intel Xeon).", "r²SCAN relaxation of the glass in the DFT code, 6 runs (125 atoms): 247 to 411 s each on 16 vCPUs (AMD EPYC, Intel Xeon).", "levels of the glass in the DFT code, once with HSE06 and twice with dielectric-dependent PBE0, 6 runs (125 atoms): 577 to 704 s each on 16 vCPUs (AMD EPYC, Intel Xeon).", "melt and quench of the insulator on the channel with PET-MAD, 10 runs (307 atoms): 766 to 1,980 s each on 16 vCPUs (AMD EPYC, Intel Xeon).", "r²SCAN relaxation of the stack in the DFT code, 10 runs (397 atoms): 268 to 1,470 s each on 16 vCPUs (AMD EPYC, Intel Xeon)."]}